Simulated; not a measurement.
{"formula": "LaCu2As2O4Te2", "space_group": "C2/m", "property": "electric field gradients and quadrupole couplings", "method": {"name": "r²SCAN", "program": "dft", "known_error": "In our tests on 74 crystals, 83 quadrupole couplings of various elements lay typically 10% from the measured ones, and within 25% four times in five, though small ones can be far off."}, "notes": ["The gradients are for atoms at rest. Vzz is the tensor's principal value of largest size. A coupling is the size of eQVzz/h, for the isotope's tabulated quadrupole moment Q (Stone, IAEA, INDC(NDS)-0833, 2021).", "Spin–orbit coupling is left out, which can move the gradients at and beside Te. In our tests it moved some heavy elements' by next to nothing, and Bi's in Bi₂Se₃ by over half."], "caution": "Some of these results are doubtful; see the notes after them.", "values": {"sites": {"La": {"Vzz_1e21_V_per_m2": -5.9, "asymmetry": 0.13, "isotope": "139La", "quadrupole_coupling_size_MHz": 29.4, "highest_NQR_line_MHz": 6.29}, "Cu": {"Vzz_1e21_V_per_m2": 1.29, "asymmetry": 0.92, "Vzz_axis": "at 33° to its shortest bond (to Te)", "isotope": "63Cu", "quadrupole_coupling_size_MHz": 6.84, "highest_NQR_line_MHz": 3.88}, "As": {"Vzz_1e21_V_per_m2": -26.3, "asymmetry": 0.63, "isotope": "75As", "quadrupole_coupling_size_MHz": 198, "highest_NQR_line_MHz": 105}, "O": {"Vzz_1e21_V_per_m2": 8.15, "asymmetry": 0.57, "isotope": "17O", "quadrupole_coupling_size_MHz": 5.04, "highest_NQR_line_MHz": 1.43}, "Te": {"Vzz_1e21_V_per_m2": -6.03, "asymmetry": 0.89}}}, "structure": {"cell": {"a": 5.875, "b": 5.88, "c": 12.494, "beta": 97.83}, "sites": [["La", "2a", 0, 0, 0], ["Cu", "4h", 0, 0.2781, 0.5], ["As", "4i", 0.4678, 0, 0.1902], ["O", "8j", 0.1668, 0.2816, 0.8875], ["Te", "4i", 0.1929, 0, 0.3734]], "relaxed_in": "r²SCAN", "starting_structure": "a calculated one from the Alexandria database"}, "ground_state": {"method": "r²SCAN", "program": "dft", "energy_above_hull_meV_per_atom": 79, "magnetic_order": "none"}, "notes_on_the_results": {"notes": ["By Löwdin's projections, Cu's d orbitals hold 9.77 electrons, and dxy + dx²−y² − (dxz + dyz)/2 − dz² is +0.06, with z along the axis of Vzz. These counts move charge from anions to cations, so they compare only between sites with like neighbours, and to about 0.03 electron. A positive imbalance makes Vzz more positive, but uneven p orbitals, which aren't counted, often outweigh it.", "At La, As, O and Te, a coarser mesh of k-points may change the gradient by up to a quarter, or by 0.04 × 10²¹ V/m² where it is small.", "Where the asymmetry is near 1, Vzz's sign and axis say little.", "The remaining notes are on the crystal's structure and ground state.", "The ground state's Fermi level lies about 0.6 eV below a gap of about 0.7 eV, with 1 hole between them for every 11 atoms."]}, "run_times": {"this_property": ["r²SCAN single point with electric field gradients, 2 runs (11 atoms): 16 s (484 k-points) and 25 s (968 k-points) on 16 vCPUs (AMD EPYC).", "r²SCAN single point (11 atoms, 484 k-points): 20 s on 16 vCPUs (AMD EPYC).", "Together these used 16 vCPU-minutes."]}}